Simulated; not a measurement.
{"film": "amorphous Zn₂SiO₄", "guest": "Sr", "charge": "+2", "method": "Plane-wave PAW DFT in our DFT code, at Γ, in fixed periodic cells with one added atom of the guest. Many starts were proposed by a learned potential, and r²SCAN found every structure here, with a cutoff of 330 eV, coarse grids and a held total spin. Energies are single points at those structures, with a free spin and the program's search for lower electronic states, in r²SCAN, r²SCAN+rVV10 and PBEsol at 570 eV, and in HSE06 and DD-PBE0 at 510 eV. (The cutoffs are smooth, and the program's warnings quote their upper ends, 10% higher.) Another method may prefer another site, spin or path than r²SCAN's. DD-PBE0 is PBE0 with 1/ε∞ of exact exchange, here 0.32. A full shell with a wide gap was tested for a magnetic state only in r²SCAN. There is no spin–orbit coupling, and no thermal or zero-point term. A cell's highest filled and lowest empty Kohn–Sham levels are given where they lie at the guest, shifted for its images, which can put them outside the gap.", "cells": "The film is modelled by 5 periodic cells, with no surface, which were chosen from 8 for a low energy and a wide gap. They were quenched from the melt, with springs to keep hot anions from pairing: 5 by the learned potential NEP89, under 1 GPa, at a median of about 8 K/ps. The learned potential PET-MAD-S 1.6 then annealed each briefly and kept whichever of 320 or more local disturbances lowered it, and r²SCAN+rVV10 relaxed it to zero stress. This record uses 2 of them.", "check_against_measurements": "This film and charge haven't been checked. In the method's main check, which it missed, singly charged ions' barriers in SiO₂ and As₂Se₃ were about a quarter too low. Six looser comparisons were from 56% too low to 31% too high, and four disputed or doubtful measurements were missed by factors of 2 to 9.", "known_errors": "Cells' barriers scatter by a median 21% of their mean. A missed chain leaves a barrier too high, and a missed site too low. Searched twice as hard from another seed, 11 barriers under 2.8 eV moved by a mean of 7% (37% at worst). Higher ones are usually too high: 11 moved by a mean of 12% (39% at worst), mostly downwards. The RPA, at r²SCAN's structures, differed from 113 full shells' barriers by a mean of 4%, and VASP's r²SCAN from 14 barriers by 1%. In cells four times as large, 9 barriers at charge +1 moved by a mean of 1.4%, and 3 other saddles weren't found again. Real films have rarer and deeper traps, and other defects, than a few small cells do.", "film_alone": {"atoms_in_a_cell": {"O": 64, "Si": 16, "Zn": 32}, "density_g_per_cm3": 4.56, "r²SCAN_permittivity_at_Γ_as_a_median_of_three_cells": {"static": 9.92, "optical": 3.15}, "gap_at_Γ_eV": {"r²SCAN": 2.85, "r²SCAN+rVV10": 2.79, "PBEsol": 2.27, "HSE06": 4.15, "DD-PBE0": 5.62}}, "definitions": "A cell's barrier is the highest top on the lowest chain of hops found that takes the guest from its lowest site to a site at least 10 Å away, and counts from the lowest site. The search, in r²SCAN, pulled the guest from the low sites in many directions, ran elastic bands between some of them, converged the saddles that mattered, and relaxed to both sides of each. The other methods were run only at the first site and r²SCAN's one or two highest tops, so they can miss their own highest. It's that atom's own barrier, with no field and no other defect. The charge is the whole cell's, and the barrier has no correction for its images. The film's strain energy is that of its atoms as they stand, with the guest taken away, over the untouched film. Its lasting change compares the last site with the first, each emptied and relaxed. Two of the film's atoms count as bonded up to 0.33 Å over their covalent radii's sum, unless both are Si, Ge, B or P and they share two or more N, O or C neighbours. A bond is listed as broken or made only if their distance also changes by over 0.5 Å, and a metal's contacts with metals, Si or Ge aren't listed.", "this_charge's_mean_energy_over_the_stablest_at_mid-gap_eV": {"r²SCAN": 0.0, "HSE06": 0.0}, "methods_spread_percent_of_r²SCAN's": 11, "methods_agree_on_the_cells'_order": true, "by_cell": {"cell 1": {"search": "14 paths that a learned potential proposed, 386 pulls and 9 bands met 218 sites and 84 converged saddles, in 18,950 force calls, of which the last 4,761 gained little or nothing. It had gone on from a lower site that was found after it first ended.", "r²SCAN": {"lowest_site": {"film's_bonds_changed": {"broken": {"Zn–O": 9}, "made": {"Zn–O": 8}}, "neighbours_Å": "O 2.36, O 2.48, O 2.48, O 2.57, O 2.65, O 2.74, O 2.93, O 3.09", "guest's_Bader_charge_e": 1.67, "cell's_moment_μB": 0, "film's_strain_energy_eV": 1.7, "atoms_within_3.6_Å_of_the_guest_xyz": "O 1.33 1.37 -1.40; O -0.20 -1.50 1.97; O -1.21 -0.02 -2.17; O -2.30 0.09 1.15; O 2.37 -1.08 0.51; O 0.58 -2.65 -0.40; O -0.77 1.71 2.25; Si -2.14 1.70 1.38; O -1.86 2.47 -0.03; Si 2.13 -2.17 -0.68; Zn 1.86 -1.41 2.38; Zn -1.25 -0.21 3.14; O 2.21 -1.47 -2.11; Si -1.95 -1.44 -2.48; Zn -2.15 1.90 -2.07"}, "highest_top": {"distance_from_the_lowest_site_Å": 9.9, "film's_bonds_changed_since_then": {"broken": {"Zn–O": 12}, "made": {"Zn–O": 11}}, "neighbours_Å": "O 2.29, O 2.30, O 2.40, O 2.61, O 2.89, O 2.98", "guest's_Bader_charge_e": 1.64, "cell's_moment_μB": 0, "film's_strain_energy_eV": 4.35, "atoms_within_3.6_Å_of_the_guest_xyz": "O -0.71 -1.80 -1.22; O -0.14 0.98 2.07; O 2.00 1.14 -0.67; O -0.80 2.00 -1.49; O 1.91 -2.16 0.17; Zn 1.67 0.15 -2.45; O 0.94 -1.35 2.49; Si -0.06 -0.27 3.12; Si -1.69 -2.74 -0.34; Si -1.28 2.18 2.02; Zn -1.50 -0.90 -2.74; O -2.57 1.46 1.41; O -1.26 -2.76 1.24; Zn 0.87 2.91 -1.35; Si 3.14 1.30 0.51; O -0.74 3.28 0.98; Zn 0.72 -3.16 1.47"}, "hops": [{"top_eV": 2.15, "neighbours_at_the_top_Å": "O 2.31, O 2.54, O 2.57, O 2.60, O 2.70, O 2.75, O 2.88, O 2.93, Zn 3.25", "next_site_eV": 1.45, "neighbours_there_Å": "O 2.37, O 2.42, O 2.59, O 2.62, O 2.69, O 2.90, O 2.95, O 3.01, Zn 3.56", "guest_moves_Å": 1.8, "film's_largest_move_Å": 2.9, "lesser_sites_passed": 1}, {"top_eV": 3.2, "neighbours_at_the_top_Å": "O 2.35, O 2.38, O 2.46, O 2.58, O 2.67, O 2.70, Zn 2.85", "next_site_eV": 1.6, "neighbours_there_Å": "O 2.41, O 2.46, O 2.52, O 2.54, O 2.58, O 2.64, O 2.67, O 2.98", "guest_moves_Å": 3.5, "film's_largest_move_Å": 2.6}, {"top_eV": 3.9, "neighbours_at_the_top_Å": "O 2.24, O 2.29, O 2.35, O 2.55, O 2.63", "next_site_eV": 1.42, "neighbours_there_Å": "O 2.40, O 2.42, O 2.62, O 2.63, O 2.66, O 2.82, O 2.92, O 3.09, Zn 3.40", "guest_moves_Å": 3.5, "film's_largest_move_Å": 2.7, "lesser_sites_passed": 2}, {"top_eV": 3.68, "neighbours_at_the_top_Å": "O 2.29, O 2.37, O 2.55, O 2.59, O 2.65, O 2.98", "next_site_eV": 1.39, "neighbours_there_Å": "O 2.38, O 2.45, O 2.49, O 2.50, O 2.51, O 2.52, O 2.78, O 3.15", "guest_moves_Å": 4.2, "film's_largest_move_Å": 2.4, "lesser_sites_passed": 3}, {"top_eV": 2.1, "neighbours_at_the_top_Å": "O 2.24, O 2.37, O 2.37, O 2.62, O 2.79, O 3.00, O 3.15, O 3.16", "next_site_eV": 1.24, "neighbours_there_Å": "O 2.35, O 2.43, O 2.48, O 2.53, O 2.55, O 2.70, O 2.80, O 3.17", "guest_moves_Å": 2.8, "film's_largest_move_Å": 2.1, "lesser_sites_passed": 3}, {"top_eV": 3.91, "neighbours_at_the_top_Å": "O 2.29, O 2.30, O 2.40, O 2.61, O 2.89, O 2.98", "next_site_eV": 3.24, "neighbours_there_Å": "O 2.27, O 2.29, O 2.33, O 2.37, O 2.44, O 2.67, O 3.01", "guest_moves_Å": 5.7, "film's_largest_move_Å": 2.0, "lesser_sites_passed": 7}], "film's_bonds_changed_at_the_end": {"broken": {"Zn–O": 8}, "made": {"Zn–O": 6}}, "lasting_change_in_the_film_eV": -0.25}}, "cell 2": {"search": "9 paths that a learned potential proposed, 732 pulls and 24 bands met 274 sites and 87 converged saddles, in 31,699 force calls, of which the last 10,272 gained little or nothing. It had gone on from a lower site that was found after it first ended.", "r²SCAN": {"lowest_site": {"film's_bonds_changed": {"broken": {"Zn–O": 20}, "made": {"Zn–O": 17}}, "neighbours_Å": "O 2.50, O 2.54, O 2.58, O 2.62, O 2.71, O 3.04, O 3.18", "guest's_Bader_charge_e": 1.71, "cell's_moment_μB": 0, "film's_strain_energy_eV": 1.82, "atoms_within_3.6_Å_of_the_guest_xyz": "O -2.38 0.61 -0.50; O -1.19 -2.09 0.83; O -0.70 0.94 2.30; O 2.27 -1.09 -0.72; O 1.50 -1.49 1.70; O 1.66 2.06 -1.50; Si 2.79 -1.04 0.82; O -1.34 -1.97 -2.11; O -0.78 1.11 -3.20; O 3.23 0.51 1.19; Zn 0.06 2.65 -2.27; Zn -2.28 0.02 2.75; Zn -2.49 0.62 -2.50"}, "highest_top": {"distance_from_the_lowest_site_Å": 5.0, "film's_bonds_changed_since_then": {"broken": {"Zn–O": 12}, "made": {"Zn–O": 12}}, "neighbours_Å": "O 2.35, O 2.36, O 2.40, O 2.81, O 2.91, O 3.05, O 3.16, O 3.16", "guest's_Bader_charge_e": 1.66, "cell's_moment_μB": 0, "film's_strain_energy_eV": 4.25, "atoms_within_3.6_Å_of_the_guest_xyz": "O -0.61 -2.26 -0.17; O 2.17 0.26 -0.90; O -0.88 1.97 1.03; O 1.33 1.22 2.15; O -0.67 1.88 -2.12; O 0.23 -1.88 2.39; Zn -1.17 2.85 -0.50; Si -0.13 1.95 2.46; O 2.42 -2.01 0.33; Si 2.67 -1.28 -1.11; O -1.02 -0.61 -2.93; Zn 0.79 -3.14 0.95; Zn -0.15 -2.22 -2.56; O 1.75 -2.11 -2.19; Zn 1.22 -0.41 3.32; O -0.90 0.81 3.35"}, "hops": [{"top_eV": 2.79, "neighbours_at_the_top_Å": "O 2.38, O 2.43, O 2.44, O 2.48, O 2.55, O 2.80", "next_site_eV": 1.25, "neighbours_there_Å": "O 2.38, O 2.39, O 2.42, O 2.58, O 2.59, O 2.74", "guest_moves_Å": 3.8, "film's_largest_move_Å": 3.5, "lesser_sites_passed": 3}, {"top_eV": 3.43, "neighbours_at_the_top_Å": "O 2.35, O 2.36, O 2.40, O 2.81, O 2.91, O 3.05, O 3.16, O 3.16", "next_site_eV": 1.69, "neighbours_there_Å": "O 2.33, O 2.35, O 2.40, O 2.44, O 3.05", "guest_moves_Å": 2.6, "film's_largest_move_Å": 3.7, "lesser_sites_passed": 3}, {"top_eV": 3.04, "neighbours_at_the_top_Å": "O 2.25, O 2.35, O 2.38, O 2.46, O 3.00, O 3.02", "next_site_eV": 2.05, "neighbours_there_Å": "O 2.30, O 2.35, O 2.39, O 2.48, O 2.67, O 2.78", "guest_moves_Å": 0.6, "film's_largest_move_Å": 2.4, "lesser_sites_passed": 3}, {"top_eV": 2.34, "neighbours_at_the_top_Å": "O 2.34, O 2.36, O 2.40, O 2.96, O 3.12", "next_site_eV": 1.15, "neighbours_there_Å": "O 2.44, O 2.44, O 2.46, O 2.58, O 2.64, O 2.67, O 3.17", "guest_moves_Å": 2.2, "film's_largest_move_Å": 1.7}, {"top_eV": 2.15, "neighbours_at_the_top_Å": "O 2.30, O 2.36, O 2.44, O 2.49, O 2.52, O 2.90, O 3.09, Zn 3.16", "next_site_eV": 1.93, "neighbours_there_Å": "O 2.30, O 2.34, O 2.43, O 2.43, O 2.48, Zn 3.29, Zn 3.60", "guest_moves_Å": 4.3, "film's_largest_move_Å": 2.0, "lesser_sites_passed": 2}, {"top_eV": 3.23, "neighbours_at_the_top_Å": "O 2.26, O 2.28, O 2.49, O 2.58, O 2.99, O 3.07, O 3.09, Zn 3.21", "next_site_eV": 1.62, "neighbours_there_Å": "O 2.40, O 2.40, O 2.45, O 2.46, O 2.55, O 2.62, O 2.83", "guest_moves_Å": 3.1, "film's_largest_move_Å": 1.7}], "film's_bonds_changed_at_the_end": {"broken": {"Zn–O": 21}, "made": {"Zn–O": 19}}, "lasting_change_in_the_film_eV": 0.95}}}, "doubts": ["Some of these results are doubtful; see the notes after them."], "notes_on_the_results": {"doubts": ["In cell 2 the guest leaves the film damaged, so a lower way probably exists, which may be a collective one."]}, "run_times": ["further relaxations at one charge, in r²SCAN at the searches' cutoff, in our DFT code, 2 runs (113 atoms): 77 to 85 s each on one H100.", "a stretch of the search for hops, in r²SCAN at the searches' cutoff, in our DFT code, 9 runs (113 atoms): 307 to 1,434 s each on one H100.", "searches for saddles and their ends with a learned potential, and not DFT, 8 runs (113 atoms): 334 to 708 s each on one shared H100.", "saddles from proposed paths, in r²SCAN at the searches' cutoff, in our DFT code, 4 runs (113 atoms): 99 to 206 s each on one H100.", "relaxations of the film with the guest taken out, in r²SCAN at the searches' cutoff, in our DFT code, 4 runs (112 atoms): 123 to 502 s each on 4 vCPUs (AMD EPYC 9755).", "single points in r²SCAN, with the search for lower states, in our DFT code, 10 runs (112 to 113 atoms): 101 to 412 s each on 8 vCPUs (AMD EPYC 9755).", "single points in r²SCAN, then r²SCAN+rVV10, then PBEsol, with the search for lower states, in our DFT code, 6 runs (113 atoms): 86 to 119 s each on 8 vCPUs (AMD EPYC 9755).", "single points in HSE06, then DD-PBE0, with the search for lower states, in our DFT code, 6 runs (113 atoms): 15 to 25 s each on one H100.", "bands that could complete a lower chain, in r²SCAN at the searches' cutoff, in our DFT code, 2 runs (113 atoms): 19 to 56 s each on one H100."]}